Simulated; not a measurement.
{"formula": "UAu2Si2", "space_group": "P4/nmm", "property": "plasma frequency and Fermi velocity", "method": {"name": "r²SCAN", "program": "The DFT code and BoltzTraP2 26.3.1", "known_error": "In our tests on 28 metals, its plasma frequencies missed the measured ones by 13% in the median and were mostly too high, most of all in the magnets Fe and FeSn, at 1.7 and 2.6 times the measured."}, "notes": ["BoltzTraP2 interpolated the bands from 4650 irreducible k-points. The sums over the Fermi surface are at 300 K, without spin–orbit coupling, averaged over magnetic domains. The plasma frequency is Drude's, unscreened. All electrons are taken to have one mean free path λ, which isn't calculated. Correlations that make electrons heavier are left out.", "In reality an actinide's 5f bands are much changed by spin–orbit coupling and by correlation, which are left out, so these figures are only a rough guide wherever those bands reach the Fermi level.", "These are the figures of the magnetic order that is given, and can change much with that order.", "The remaining notes are on the crystal's structure and ground state.", "A real form can lie above another if it is made at high pressure or temperature. DFT can also misrank two forms, as r²SCAN puts rutile above anatase, and hcp Co above bcc.", "A partly filled 5f shell has several states in r²SCAN, and a calculation can end in one that is up to 0.1 eV per atom above the lowest, with another gap and another ranking of the magnetic orders. In our tests, r²SCAN's volumes for metals with moments on uranium ran from 4% too small to 7% too large.", "DFT can miss strong correlation in the 5f bands of uranium, so the real states at the Fermi level may be quite different.", "r²SCAN can give a metal moments that are too large, or that the real one lacks, and can choose the wrong order."], "caution": "The crystal's structure or ground state is in some doubt; see the notes after the results.", "values": {"plasma_frequency_eV": 3.35, "rms_fermi_velocity_1e5_m_per_s": 4.24, "resistivity_times_mean_free_path_1e-16_ohm_m2": 21.0, "lowest_plasma_frequency_eV": 2.89, "highest_plasma_frequency_eV": 3.55, "resistivity_times_mean_free_path_along_best_axis_1e-16_ohm_m2": 18.6, "resistivity_times_mean_free_path_along_worst_axis_1e-16_ohm_m2": 28.2}, "structure": {"origin_choice": 2, "cell": {"a": 4.429, "c": 9.698}, "sites": [["U", "2c", 0.25, 0.25, 0.2566], ["Au", "2a", 0.75, 0.25, 0], ["Au", "2c", 0.25, 0.25, 0.6195], ["Si", "2b", 0.75, 0.25, 0.5], ["Si", "2c", 0.25, 0.25, 0.8689]], "relaxed_in": "r²SCAN", "starting_structure": "a calculated one from the Materials Project"}, "ground_state": {"method": "r²SCAN", "program": "dft", "energy_above_hull_meV_per_atom": 40, "magnetic_order": "antiferromagnetic"}, "notes_on_the_results": {"notes": ["The plasma frequency is 3.55 eV in the ab plane and 2.89 along c, with a root mean square of 3.35. On their own k-mesh, these sums have 0.45 states per eV and atom at the Fermi level.", "The resistivity times λ is 18.6 × 10⁻¹⁶ Ω m² in the ab plane and 28.2 along c, with a harmonic mean of 21.0.", "The remaining notes are on the crystal's structure and ground state.", "The crystal lies 40 meV per atom above another structure of this formula, one from the Materials Project in space group I4/mmm.", "The ground state's moments on uranium are the spins alone, without the orbital moments that spin–orbit coupling brings. The real moments on uranium, and their order, may be quite different, and in many such metals they vanish."]}, "run_times": {"this_property": ["r²SCAN single point with band energies, 19 runs (20 atoms, 240 k-points, spin-polarised): from 1.7 min (bands at 48 k-points) to 5.4 min (bands at 640 k-points) on 16 vCPUs (AMD EPYC), summing to 68 min.", "BoltzTraP2, band interpolation and Boltzmann transport, 5 runs (20 atoms, 14 bands): from 5 s (48 irreducible k-points) to 22 s (1,694 irreducible k-points) on 4 vCPUs (AMD EPYC), summing to 50 s.", "BoltzTraP2, band interpolation and Boltzmann transport (20 atoms, 14 bands, 4,650 irreducible k-points): 2.2 min on 32 vCPUs (AMD EPYC).", "Together these used 19 vCPU-hours."]}}